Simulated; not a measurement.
{"formula": "Sr4Pt3Zn", "space_group": "Pmm2", "property": "relaxed structure and formation energy", "method": {"name": "r²SCAN", "program": "our DFT code", "known_error": "On alloys and other crystals with few anions or none in our tests, it missed measured formation enthalpies by 0.05 eV per atom and volumes by 1.5% on average. Its competing phases and elements may have used any of our builds. Put on one zero, their energies agreed within 0.13 meV per atom in nine of ten, but about one magnetic run in fifty ended in another state."}, "notes": ["A learned potential took the relaxation's first steps, and DFT finished it. No distortion of lower symmetry was looked for, except any that an order of spins or orbitals brings, so the crystal may be unstable against one.", "The values with spin–orbit coupling rest on a further run, with no atom moved. All the others leave it out. In our tests on six compounds, our DFT code and VASP differed by 0.01 eV per atom on average in the coupling's effect on the formation energy.", "The hull is built from a list of measured and predicted phases of these elements, in the same method. Most of those were relaxed by a learned potential and then loosely by DFT, which in a few left the potential's cell as it was.", "In our tests the cohesive energies of 22 transition metals missed by 0.4 eV per atom on average, and a compound carries its elements' errors in proportion.", "The states at the Fermi level are averaged over about 0.1 eV.", "A label such as Sr1 counts that element's sites, in the structure's order.", "The formation energy is relative to fcc Sr (ferromagnetic in r²SCAN, unlike the real metal; the moments lower that metal by about 8 meV per Sr atom), fcc Pt and hcp Zn.", "Our list of phases has no other structure of this formula, so none was compared."], "structure": {"cell": {"a": 4.329, "b": 4.477, "c": 11.356}, "sites": [["Sr", "1a", 0, 0, 0], ["Sr", "1b", 0, 0.5, 0.2993], ["Sr", "1c", 0.5, 0, 0.5097], ["Sr", "1d", 0.5, 0.5, 0.7739], ["Pt", "1a", 0, 0, 0.7209], ["Pt", "1b", 0, 0.5, 0.5706], ["Pt", "1c", 0.5, 0, 0.1998], ["Zn", "1d", 0.5, 0.5, 0.0943]], "relaxed_in": "r²SCAN", "before_relaxation": {"source": "a calculated one from the Alexandria database", "space_group": "Pmm2", "cell": {"a": 4.367, "b": 4.499, "c": 11.407}, "sites": [["Sr", "1a", 0, 0, 0], ["Sr", "1b", 0, 0.5, 0.2987], ["Sr", "1c", 0.5, 0, 0.5093], ["Sr", "1d", 0.5, 0.5, 0.7744], ["Pt", "1a", 0, 0, 0.7217], ["Pt", "1b", 0, 0.5, 0.5705], ["Pt", "1c", 0.5, 0, 0.2016], ["Zn", "1d", 0.5, 0.5, 0.0919]]}}, "values": {"formation_energy_eV_per_atom": -0.764, "energy_above_hull_meV_per_atom": 33, "cohesive_energy_eV_per_atom": 3.98, "band_gap_eV": 0.0, "states_at_fermi_level_per_eV_per_atom": 0.42, "unenhanced_sommerfeld_coefficient_mJ_per_K2_per_mol_of_atoms": 1.0, "density_g_per_cm3": 7.55, "volume_Å3_per_atom": 27.51, "magnetic_order": "none", "formation_energy_with_spin_orbit_eV_per_atom": -0.721, "band_gap_with_spin_orbit_eV": 0.0, "states_at_fermi_level_with_spin_orbit_per_eV_per_atom": 0.41, "dimensions_of_bonding": 3, "is_polar": true, "nearest_neighbours_Å": {"Pt–Zn": 2.54, "Pt–Pt": 2.81, "Sr–Pt": 3.08}, "neighbours": {"Sr1": "3 Pt (2 at 3.14 and 1 at 3.17 Å), 4 Zn at 3.29 Å and 6 Sr (4 at 4.04 and 2 at 4.07 Å)", "Sr2": "5 Pt (1 at 3.08 and 4 at 3.31 Å), 2 Zn at 3.18 Å and 4 Sr at 3.92 Å", "Sr3": "7 Pt (4 at 3.19, 2 at 3.23 and 1 at 3.52 Å) and 6 Sr (2 at 3.74 and 4 at 3.92 Å)", "Sr4": "6 Pt (2 at 3.16 and 4 at 3.17 Å), 1 Zn at 3.64 Å and 6 Sr (2 at 3.74 and 4 at 4.04 Å)", "Pt1 and Pt2": "2 Pt at 2.81 Å and 7 Sr at 3.08 to 3.23 Å", "Pt3": "2 Zn at 2.54 Å (124° apart) and 7 Sr (2 at 3.14, 4 at 3.31 and 1 at 3.52 Å)", "Zn": "2 Pt at 2.54 Å (124° apart) and 7 Sr (2 at 3.18, 4 at 3.29 and 1 at 3.64 Å)"}, "lowest_mixture_of_other_formulas": [{"formula": "Sr3Pt2", "space_group": "R-3", "share_of_atoms": 0.625, "formation_energy_eV_per_atom": -0.808, "structure_is_from": "the Materials Project"}, {"formula": "SrPtZn", "space_group": "P6_3/mmc", "share_of_atoms": 0.375, "formation_energy_eV_per_atom": -0.778, "structure_is_from": "Alexandria"}], "energy_above_that_mixture_meV_per_atom": 33}, "notes_on_the_results": {"notes": ["No lower state came from starting with parallel spins."]}, "run_times": {"relaxation_and_ground_state": ["The learned potential PET-MAD, first guess at the structure, which DFT may not use (8 atoms): 9 s on 4 vCPUs (Intel Xeon).", "Our DFT code, r²SCAN single point, 5 runs (8 atoms): from 17 s (168 k-points, light settings) to 36 s (384 k-points) on 4 vCPUs (AMD EPYC), summing to 2.2 min.", "Our DFT code, r²SCAN relaxation (8 atoms, 196 k-points, 5 steps): 15 s on 16 vCPUs (AMD EPYC).", "Our DFT code, r²SCAN single point with band energies (8 atoms, 210 k-points, bands at 207 k-points): 17 s on 16 vCPUs (AMD EPYC).", "Our DFT code, r²SCAN single point with density of states (8 atoms, 96 k-points, 768-point k-mesh for the density of states): 13 s on 16 vCPUs (AMD EPYC).", "Our DFT code, r²SCAN+SOC single point with density of states (8 atoms, 96 k-points, 768-point k-mesh for the density of states): 40 s on 16 vCPUs (AMD EPYC).", "Together these used 32 vCPU-minutes."]}}